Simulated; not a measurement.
{"formula": "NaCdSb", "space_group": "Pnma", "property": "Seebeck coefficient against doping and temperature", "of": {"carriers": "holes"}, "method": {"name": "Boltzmann equation at a constant relaxation time, on r²SCAN's bands with spin–orbit coupling and without rVV10", "program": "The DFT code and BoltzTraP2 26.3.1", "known_error": "In our tests on 18 doped crystals with gaps under 1 eV in r²SCAN, it missed 76 measured coefficients by 24 μV/K in the median, and nine in ten by under 100. Our checks add no k-points between the lines that a note describes, so a value can occasionally be off by several times what they show, above all where many bands cross near an edge, as in a supercell."}, "notes": ["The undoped values hang on the gap, and the coefficient above all on the assumption that electrons and holes have the same relaxation time. At 300 K they hold only for a perfect crystal, since a real one's defects can outnumber so few carriers.", "Each mass is that of one parabolic band with as many holes and the same conductivity or Seebeck coefficient. Those are of the holes alone, and count the undoped crystal's own among them.", "The values without an axis are for grains of all orientations side by side.", "While one sign of carrier conducts, the coefficient depends on how the relaxation time changes with energy, and not on its length. The second set of values has scattering in proportion to the density of states, which in doped crystals missed measurements by more, nearly always falling short, and sometimes had the wrong sign.", "The highest power factor is sought among the dopings of 10¹⁷ to 10²¹ per cm³ that give the coefficient the carriers' own sign, and leave the Fermi level within 0.5 eV of the gap.", "Doping only moves the Fermi level in the static crystal's bands, which is crude at 10²¹ per cm³. Phonon drag and polarons are left out, and whether the crystal can be so doped or so heated isn't calculated.", "The remaining notes are on the crystal's structure and ground state.", "A real form can lie above another if it is made at high pressure or temperature. DFT can also misrank two forms, as r²SCAN puts rutile above anatase, and hcp Co above bcc.", "The ground state's two gaps alone don't show whether spin–orbit coupling has inverted the bands.", "With spin–orbit coupling a gap in r²SCAN+rVV10 is usually too narrow, unless the bands are inverted, so it needn't be nearer the real one than the gap without."], "caution": "Some of these results are doubtful; see the notes after them.", "structure": {"cell": {"a": 7.922, "b": 4.71, "c": 8.49}, "sites": [["Na", "4c", 0.0148, 0.25, 0.1806], ["Cd", "4c", 0.1495, 0.25, 0.5761], ["Sb", "4c", 0.2747, 0.25, 0.8943]], "relaxed_in": "r²SCAN+rVV10", "starting_structure": "a calculated one from the Materials Project"}, "values": {"net_doping_per_cm3": [1e+18, 1e+19, 1e+20, 1e+21], "seebeck_coefficient_microvolt_per_K": {"300 K": [386, 224, 99, 25], "600 K": [-128, 235, 166, 52], "900 K": [-142, -31, 197, 77]}, "seebeck_coefficient_with_scattering_by_density_of_states_microvolt_per_K": {"300 K": [268, 118, 58, 3], "600 K": [-204, 79, 102, 10], "900 K": [-170, -130, 104, 21]}, "seebeck_coefficient_by_axis_microvolt_per_K": {"a": {"300 K": [382, 207, 88, 21], "600 K": [342, 310, 153, 43], "900 K": [217, 267, 198, 65]}, "b": {"300 K": [373, 227, 106, 29], "600 K": [-221, 180, 174, 58], "900 K": [-195, -109, 197, 89]}, "c": {"300 K": [413, 255, 107, 27], "600 K": [-206, 200, 174, 52], "900 K": [-195, -102, 196, 75]}}, "conductivity_over_relaxation_time_1e18_per_ohm_m_s": {"300 K": [0.061, 0.55, 4.6, 36], "600 K": [0.39, 0.56, 4.5, 35], "900 K": [1.7, 1.5, 4.4, 34]}, "conductivity_over_relaxation_time_by_axis_1e18_per_ohm_m_s": {"a": {"300 K": [0.09, 0.78, 5.5, 35], "600 K": [0.18, 0.63, 5.2, 34], "900 K": [0.66, 0.9, 4.8, 32]}, "b": {"300 K": [0.054, 0.46, 4.2, 38], "600 K": [0.54, 0.56, 4.2, 38], "900 K": [2.4, 1.9, 4.3, 37]}, "c": {"300 K": [0.04, 0.39, 4.1, 35], "600 K": [0.46, 0.51, 4.1, 34], "900 K": [2.1, 1.7, 4.1, 33]}}, "undoped_seebeck_coefficient_microvolt_per_K": {"300 K": -279, "600 K": -189, "900 K": -152}, "undoped_seebeck_coefficient_with_scattering_by_density_of_states_microvolt_per_K": {"300 K": -316, "600 K": -228, "900 K": -173}, "undoped_seebeck_coefficient_by_axis_microvolt_per_K": {"a": {"300 K": 514, "600 K": 317, "900 K": 207}, "b": {"300 K": -400, "600 K": -261, "900 K": -202}, "c": {"300 K": -416, "600 K": -250, "900 K": -203}}, "undoped_conductivity_over_relaxation_time_1e18_per_ohm_m_s": {"300 K": 0.014, "600 K": 0.44, "900 K": 1.7}, "undoped_conductivity_over_relaxation_time_by_axis_1e18_per_ohm_m_s": {"a": {"300 K": 0.006, "600 K": 0.15, "900 K": 0.64}, "b": {"300 K": 0.02, "600 K": 0.62, "900 K": 2.4}, "c": {"300 K": 0.017, "600 K": 0.53, "900 K": 2.1}}, "undoped_carriers_of_each_sign_per_cm3": {"300 K": 6e+16, "600 K": 2.1e+18, "900 K": 9.8e+18}, "fermi_level_below_the_valence_band_top_eV": {"300 K": [-0.05, 0.02, 0.13, 0.44], "600 K": [-0.12, -0.05, 0.1, 0.43], "900 K": [-0.14, -0.1, 0.06, 0.41]}, "conductivity_mass_in_electron_masses": {"300 K": [0.47, 0.52, 0.61, 0.78], "600 K": [0.58, 0.59, 0.63, 0.8], "900 K": [0.63, 0.64, 0.66, 0.83]}, "seebeck_mass_in_electron_masses": {"300 K": [0.48, 0.55, 0.77, 0.85], "600 K": [0.68, 0.69, 0.77, 0.87], "900 K": [0.76, 0.76, 0.79, 0.89]}, "highest_power_factor_over_relaxation_time_1e10_W_per_m_K2_s": {"300 K": 4.5, "600 K": 13, "900 K": 23}, "doping_at_that_power_factor_per_cm3": {"300 K": 1e+20, "600 K": 2e+20, "900 K": 3e+20}, "seebeck_coefficient_at_that_power_factor_microvolt_per_K": {"300 K": 101, "600 K": 127, "900 K": 130}, "gap_of_these_bands_eV": 0.23}, "ground_state": {"method": "r²SCAN+rVV10", "program": "dft", "energy_above_hull_meV_per_atom": 10, "magnetic_order": "none"}, "notes_on_the_results": {"notes": ["The undoped crystal's own electrons and holes change the coefficient by 10 μV/K or more up to 10¹⁸ per cm³ at 300 K, up to 10¹⁹ at 600 K and up to 10²⁰ at 900 K, and the second set's often at heavier doping and lower temperature too. Those values, of which some even have their sign reversed, hang on the gap, and on giving electrons and holes the same relaxation time. r²SCAN usually makes a gap too narrow. HSE06 gives these bands a gap of 0.43 eV.", "The bands have a gap of 0.23 eV, against a gap of 0.41 eV without spin–orbit coupling.", "Within 0.3 eV of their top, the valence bands have maxima at Γ (one valley) and at Γ (one valley, 0.09 eV lower).", "The sums count the calculated bands' states within 1.2 eV of the band edges, with BoltzTraP2's limit on the Fermi function's argument (fd._FD_XMAX) set to 60. For the second set, our script finds the mean squared velocity at each energy in bins of 0.005 meV, on up to eight randomly shifted k-meshes.", "BoltzTraP2 interpolated the bands from 887 k-points that symmetry leaves distinct, and misses further points near the edges by about 1 meV. The crystal's lattice planes lie up to 8.5 Å apart, so each k-point near a band edge was put on a line of 16 across the zone, at right angles to those planes. As a check, the sums were repeated with lines of half as many, and with a Fourier series that is smoother from one line to the next, and on a coarser mesh of the interpolated bands, each time with other random shifts. That changes the given tables of Seebeck coefficients and conductivities by 3% or less, with a coefficient's size taken as at least 86 μV/K and at most 500.", "The remaining notes are on the crystal's structure and ground state.", "The crystal lies 10 meV per atom above another structure of this formula, one from our own calculations in space group P6_3mc.", "In r²SCAN+rVV10, a gap as narrow as this crystal's is often half the real one, or less."]}, "run_times": {"this_property": ["r²SCAN single point, 2 runs (12 atoms): 10 s (45 k-points) and 18 s (128 k-points) on 4 vCPUs (AMD EPYC).", "r²SCAN single point with band energies (12 atoms, 72 k-points, bands at 102 k-points): 11 s on 16 vCPUs (AMD EPYC).", "r²SCAN single point with band energies (12 atoms, 72 k-points, bands at 4 k-points): 14 s on 4 vCPUs (AMD EPYC).", "r²SCAN+SOC single point with band energies, 4 runs (12 atoms, 60 k-points): from 19 s (bands at 35 k-points) to 40 s (bands at 109 k-points) on 16 vCPUs (AMD EPYC), summing to 1.9 min.", "r²SCAN+SOC single point with band energies, 3 runs (12 atoms, 60 k-points): from 88 s to 2.5 min (both of those: bands at 222 k-points) on 16 vCPUs (Intel Xeon), summing to 6.1 min.", "BoltzTraP2, band interpolation and Boltzmann transport, 4 runs (12 atoms, 9 bands): from 20 s (642 irreducible k-points) to 39 s (887 irreducible k-points) on 4 vCPUs, summing to 1.8 min.", "BoltzTraP2, band interpolation and search for valleys (12 atoms, 9 bands, 226 irreducible k-points): 10 s on 4 vCPUs (AMD EPYC).", "Together these used 2.4 vCPU-hours."]}}